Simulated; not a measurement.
{"formula": "VCrC2", "space_group": "R-3m", "property": "Bader charges", "method": {"name": "r²SCAN, with Bader's analysis of the density", "program": "our DFT code", "known_error": "In our tests on over 100 crystals, our DFT code's and VASP's mean charges of an element differed by 0.01 e in the median, and by about 0.3 e at most, in perchlorates, where our DFT code's match a calculation with all the electrons."}, "notes": ["A Bader charge is not an oxidation state: in a salt it's usually smaller, and in an alloy it also counts how the atoms share the space.", "Our own script averages the atoms' charges, and gives any maximum of the density on a bond between two like atoms of a non-metal or metalloid to those atoms.", "Electrons between the atoms, as in an electride, count as an atom's unless the density has a maximum there.", "The remaining notes are on the crystal's structure and ground state.", "r²SCAN puts the magnetic metals Cr, Fe and Co too low in energy beside many of their compounds, so one that has been made can seem unstable, most of all where that element is among its competing phases.", "r²SCAN can give a metal moments that are too large, or that the real one lacks, and can choose the wrong order."], "caution": "The crystal's structure or ground state is in some doubt; see the notes after the results.", "values": {"mean_charges_e": {"V": 1.65, "Cr": 1.4, "C": -1.52}, "mean_basin_volumes_Å3": {"V": 7.3, "Cr": 7.6, "C": 10.3}}, "structure": {"cell": {"a": 2.942, "c": 14.217}, "sites": [["V", "3a", 0, 0, 0], ["Cr", "3b", 0, 0, 0.5], ["C", "6c", 0, 0, 0.2504]], "relaxed_in": "r²SCAN", "starting_structure": "a calculated one from the Alexandria database"}, "ground_state": {"method": "r²SCAN", "program": "our DFT code", "energy_above_hull_meV_per_atom": 93, "magnetic_order": "antiferromagnetic"}, "notes_on_the_results": {"notes": ["The remaining notes are on the crystal's structure and ground state.", "In its magnetic order, a distortion strains the crystal by up to 1.0%, which is averaged out in the structure that is given."]}, "run_times": {"this_property": ["Our DFT code, r²SCAN single point with Bader charges (8 atoms, 1,248 k-points, spin-polarised): 17 s on 16 vCPUs (AMD EPYC)."]}}